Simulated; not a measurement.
{"formula": "LiSrMnCl6", "space_group": "C2", "property": "orbital make-up of the electronic states", "method": {"name": "r²SCAN+U+rVV10 (U = 1.7 eV on Mn), with Löwdin's projections of the states", "program": "our DFT code", "known_error": "In our tests on eleven compounds of Cr to Ni, VASP's U, which acts on other orbitals than our DFT code's, gave the d states 1 to 9 points more of the valence edge, in one made the lowest empty state another band's, and moved the d states' centre up by up to 0.4 eV and the anion's p down by up to 0.6 in the five where those were compared, while another choice of orbitals often changes a share by 10 to 60% of itself."}, "notes": ["Our DFT code projects the states on free atoms' orbitals, made orthogonal by Löwdin's method, and our own script averages over energy, so counts and shares are approximate.", "A shell's centre is the mean energy of the middle 80% of its filled states, over all its element's atoms, and its marks are the means around their 10% and 90% points. Its count includes its share of the bonds, so a formally empty shell has one too.", "Energies are from the valence-band top, and states are counted down to −12 eV, or −17 for Cl 3p. A shell may have gaps between its marks, so its centre is a mean and needn't be a level. Weight in a distant band can pull a mark far out, and the centre too.", "The U lowers the filled states of the shell that it acts on and raises the empty ones, so these figures depend on its size.", "The shares of the highest filled and the lowest empty state are means over any states that are degenerate with them. Those within 0.3 eV can differ, since a flatter band nearby can outweigh that state.", "The rest of the states lies in shells that aren't named, such as most elements' outer s, or in no orbital, as between the atoms. Most metals' empty p shells aren't projected on, so their neighbours' counts and shares take in part of that weight.", "The empty d shell of Sr is projected on for the shares, and not for the counts.", "The d shell of Sr is wide enough to take in part of the neighbours' states, so its weight in the filled states can be too high.", "The remaining notes are on the crystal's structure and ground state.", "In our tests on five chlorides and bromides, the gap in r²SCAN with a U was up to 1.5 eV too narrow.", "r²SCAN+U+rVV10 can choose the wrong magnetic order, or give one to a crystal that really has none.", "With a U, an order of the d orbitals can distort a crystal far more than it really does."], "caution": "The crystal's structure or ground state is in some doubt; see the notes after the results.", "structure": {"cell": {"a": 6.61, "b": 10.651, "c": 6.204, "beta": 92.86}, "sites": [["Li", "2a", 0, 0, 0], ["Sr", "2b", 0, 0.3171, 0.5], ["Mn", "2a", 0, 0.6537, 0], ["Cl", "4c", 0.129, 0.813, 0.2229], ["Cl", "4c", 0.1707, 0.5045, 0.2128], ["Cl", "4c", 0.1908, 0.1397, 0.2371]], "relaxed_in": "r²SCAN+U+rVV10 (U = 1.7 eV on Mn)", "starting_structure": "a calculated one from the Alexandria database"}, "values": {"filled_shells": {"Mn 3d": {"electrons_per_atom": 5.0, "centre_eV": -3.78, "lower_mark_eV": -4.7, "upper_mark_eV": -1.5}, "Cl 3p": {"electrons_per_atom": 5.6, "centre_eV": -1.93, "lower_mark_eV": -3.7, "upper_mark_eV": -0.7}}, "shares_within_0.3_eV_of_the_valence_band_top_percent": {"Cl 3p": 73, "Mn 3d": 23, "Sr 4d": 2, "the rest": 2}, "shares_within_0.3_eV_of_the_conduction_band_bottom_percent": {"Cl 3p": 57, "Mn 3d": 38, "Sr 4d": 2, "the rest": 3}, "shares_of_the_highest_filled_state_percent": {"Cl 3p": 76, "Mn 3d": 21, "Sr 4d": 1, "the rest": 1}, "shares_of_the_lowest_empty_state_percent": {"Cl 3p": 56, "Mn 3d": 39, "Sr 4d": 2, "the rest": 4}, "other_spins_edge_below_the_valence_band_top_eV": 0.52, "other_spins_edge_above_the_conduction_band_bottom_eV": 2.73, "top_and_bottom_have_opposite_spins": false}, "ground_state": {"method": "r²SCAN+U+rVV10", "program": "our DFT code", "energy_above_hull_meV_per_atom": 49, "magnetic_order": "ferromagnetic", "kind_of_order_is_decided_in_this_method": false}, "notes_on_the_results": {"notes": ["The remaining notes are on the crystal's structure and ground state.", "The crystal's relaxation began in space group P312 with 9 atoms in the primitive cell, and didn't keep that symmetry.", "The magnetic order is undecided, since the lowest states are too close to rank with confidence.", "The gap depends on the order: in r²SCAN+U+rVV10 and on the same k-points, another state, with opposed spins and no net moment, has a gap that is 0.14 eV wider.", "The electrons with a U may settle in several states, and this is the lowest that a search found in this cell."]}, "run_times": {"this_property": ["Our DFT code, r²SCAN+U+rVV10 single point with density of states, 2 runs (9 atoms, 5×5×5 k-mesh, 900-point k-mesh for the density of states, spin-polarised): 90 s to 2.0 min each on 16 vCPUs (Intel Xeon).", "Of these, the runs added for the analysis of the shells (methods run: r²SCAN+U+rVV10) used 24 vCPU-minutes.", "Of these, the runs added for the analysis of the band edges (methods run: r²SCAN+U+rVV10) used 33 vCPU-minutes.", "A calculation may also rest on runs that weren't added for it."]}}